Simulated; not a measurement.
{"formula": "Cs2MnO4", "space_group": "Pnma", "property": "effective masses", "method": {"name": "r²SCAN+U without spin–orbit coupling or phonons, as the bare bands' conductivity masses, averaged over each edge's carriers at 300 K", "program": "The DFT code and BoltzTraP2 26.3.1"}, "notes": ["A carrier's mass is the harmonic mean over directions.", "The distance to the next band is the least at one k-point, among the states within 0.1 eV of the edge.", "A density-of-states mass is that of one band with both spins which would hold as many carriers.", "The moments are held in their order, which a real crystal may have lost at 300 K. Another order, even of nearly the same energy, can halve or double a heavy mass.", "Values are capped at 50 mₑ. A heavier mass is only rough, and the interpolation's noise can make it far too light.", "These masses can depend strongly on the U, and with the same U two codes differed by a quarter in one of our tests. Real carriers in such a crystal may hop as small polarons, which are left out.", "The remaining notes are on the crystal's structure and ground state.", "In our tests on oxides, the gap in r²SCAN with a U missed measured ones by 0.5 eV on average, and was about as often too wide as too narrow.", "r²SCAN+U can choose the wrong magnetic order, or give one to a crystal that really has none."], "caution": "Some of these results are doubtful; see the notes after them.", "values": {"electron_mass_mₑ": 6.4, "electron_masses_by_direction_mₑ": {"along a": 4.4, "along b": 5.7, "along c": 15}, "electron_density_of_states_mass_mₑ": 4.0, "effective_density_of_conduction_states_at_300_K_per_cm3": 2e+20, "conduction_bottom_at": "Γ", "distance_to_the_next_conduction_band_of_its_spin_eV": 0.0, "distance_to_the_conduction_bottom_of_the_other_spin_eV": 0.89, "hole_mass_mₑ": 9.0, "hole_masses_by_direction_mₑ": {"along b": 3.2, "along c": "over 50", "along a": "over 50"}, "hole_density_of_states_mass_mₑ": 7.6, "effective_density_of_valence_states_at_300_K_per_cm3": 5.3e+20, "valence_top_at": "Γ", "distance_to_the_next_valence_band_of_its_spin_eV": 0.0, "distance_to_the_valence_top_of_the_other_spin_eV": 1.59}, "structure": {"cell": {"a": 8.427, "b": 6.303, "c": 11.138}, "sites": [["Cs", "4c", 0.0145, 0.25, 0.1938], ["Cs", "4c", 0.3325, 0.25, 0.9099], ["Mn", "4c", 0.2642, 0.25, 0.5807], ["O", "4c", 0.2079, 0.25, 0.4392], ["O", "4c", 0.4583, 0.25, 0.5855], ["O", "8d", 0.1929, 0.0386, 0.6478]], "relaxed_in": "r²SCAN+U (U = 1.7 eV on Mn)", "starting_structure": "a measured one from the Crystallography Open Database"}, "ground_state": {"method": "r²SCAN+U", "program": "dft", "energy_above_hull_meV_per_atom": 0, "magnetic_order": "ferromagnetic", "kind_of_order_is_decided_in_this_method": false}, "notes_on_the_results": {"notes": ["Holes, whose edge lies at Γ: 3.16 mₑ along b, 110 along c and 130 along a, with a harmonic mean of 9.01. Their density-of-states mass, that of one band with both spins which would hold as many carriers as all their valleys do, is 7.65 mₑ. At the edge's own wavevector, the next band of its spin lies 0.03 eV lower. Among the states within 0.1 eV of the edge, that vertical distance falls to zero. The other spin's edge lies about 1.59 eV lower.", "The gap of these bands, 0.43 eV, is well under HSE06's, 1.97, but HSE06 can overstate the gaps of such compounds, so either may be the nearer.", "The real crystal may be a metal, without these band edges.", "The remaining notes are on the crystal's structure and ground state.", "The magnetic order is undecided, since the lowest states are too close to rank with confidence.", "The gap depends on the order: in r²SCAN+U and on the same k-points, another state, with opposed spins and no net moment, has a gap that is 0.20 eV wider."], "on_the_method": {"known_error": "We have no test on magnets or on bands as narrow as its electrons' and holes', whose masses depend strongly on the functional and the U, and whose real carriers often hop as small polarons."}}, "run_times": {"this_property": ["r²SCAN+U single point with band energies, 5 runs (28 atoms, 96 k-points, spin-polarised): from 81 s (bands at 21 k-points) to 3.5 min (bands at 320 k-points) on 16 vCPUs, summing to 12 min.", "BoltzTraP2, band interpolation and Boltzmann transport (28 atoms, 8 bands, 151 irreducible k-points): 4 s on 4 vCPUs (AMD EPYC).", "Together these used 3.3 vCPU-hours."]}}